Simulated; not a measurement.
{"formula": "RaNpO3", "space_group": "Imma", "property": "Mössbauer parameters", "of": {"nucleus": "237Np"}, "method": {"name": "r²SCAN", "program": "dft", "known_error": "In our tests its isomer shifts missed 6 measured ones by 6 mm/s on average, of a range of 92."}, "notes": ["The parameters are for atoms at rest. They are calculated with harder PAW data than usual. Velocities are for the γ ray of 59.54 keV. They are calculated without the U, on the structure and in the magnetic order that r²SCAN+U gave. The coupling is eQVzz, for the ground level's tabulated quadrupole moment Q of +3886 mb (Stone, IAEA, INDC(NDS)-0833, 2021).", "The isomer shift is against NpAl₂, from the density at the nucleus by a straight line that is fitted to the measured shifts of 6 sites. So few sites, of which only one is in a metal, make the known error itself unsure. The one of Np(VI) was missed by 16 mm/s when it was left out of the fit. We haven't compared this nucleus's calculated couplings with measured ones.", "Spin–orbit coupling is left out, which can move the gradients at and beside Np. In our tests it moved some heavy elements' by next to nothing, and Bi's in Bi₂Se₃ by over half.", "The gradients are those of the magnetic state, whose order, uneven filling of the orbitals or slight distortion can give a site a gradient or an asymmetry that the structure's symmetry forbids.", "The remaining notes are on the crystal's structure and ground state.", "Nearly all the compounds of Ra from which the hull is built are copies of like elements' compounds, so a missing competing phase is likelier than usual.", "The ground state's moments on neptunium are the spins alone, without the orbital moments that spin–orbit coupling brings. The real moments on neptunium, and their order, may be quite different, or they may vanish.", "With spin–orbit coupling a gap in r²SCAN+U is usually too narrow, so it needn't be nearer the real one than the gap without.", "r²SCAN+U can choose the wrong magnetic order, or give one to a crystal that really has none."], "caution": "The crystal's structure or ground state is in some doubt; see the notes after the results.", "values": {"sites": {"Np": {"isomer_shift_mm_per_s": -10, "quadrupole_coupling_mm_per_s": null}}}, "structure": {"cell": {"a": 6.295, "b": 8.879, "c": 6.335}, "sites": [["Ra", "4e", 0, 0.25, 0.4961], ["Np", "4a", 0, 0, 0], ["O", "4e", 0, 0.25, 0.9414], ["O", "8g", 0.25, 0.0315, 0.25]], "relaxed_in": "r²SCAN+U (U = 1 eV on Np)", "starting_structure": "a guess, made by putting other elements into another crystal's structure, with its cell estimated from like compounds, by learned potentials and a fit to DFT's volumes"}, "ground_state": {"method": "r²SCAN+U", "program": "dft", "energy_above_hull_meV_per_atom": 0, "magnetic_order": "antiferromagnetic"}, "notes_on_the_results": {"notes": ["At Np the calculation gives a quadrupole coupling eQVzz of −10.03 mm/s, from Vzz = −5.12 at 47° to its shortest bond (to O) and η = 0.79, with Vzz in 10²¹ V/m².", "No quadrupole coupling is given as a value, since the f shell may be partly filled, and this calculation can't be relied on for which of its orbitals are filled.", "No hyperfine field is given, since at Np it usually comes mostly from the 5f electrons' orbital moment, which needs spin–orbit coupling.", "The remaining notes are on the crystal's structure and ground state.", "The crystal's relaxation began in space group Pnma with 20 atoms in the primitive cell, and ended within 0.03 Å of the higher symmetry of space group Imma.", "The electrons with a U may settle in several states, and this is the lowest that a search found in this cell."]}, "run_times": {"this_property": ["r²SCAN single point (20 atoms, 36 k-points, spin-polarised): 3.7 min on 4 vCPUs (Intel Xeon).", "r²SCAN single point (20 atoms, 120 k-points, spin-polarised): 2.0 min on 16 vCPUs (Intel Xeon).", "r²SCAN single point with electric field gradients (20 atoms, 120 k-points, spin-polarised, 800 eV cutoff): 48 s on 16 vCPUs (AMD EPYC).", "Together these used 59 vCPU-minutes."]}}